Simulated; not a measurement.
{"formula": "Cd5TeS4", "space_group": "I-4m2", "property": "point defect", "of": {"defect": "interstitial Te"}, "method": {"name": "r²SCAN+rVV10 supercell at one k-point, searched from several starting structures in PBEsol, corrected for its size, and set against HSE06's band edges", "program": "VASP 6.6.1, with our DFT code for the band edges and the permittivity, and pydefect 0.10.1 for the correction"}, "notes": ["Charges from +2 to −2 were calculated, in a supercell of 50 atoms whose images lie 9.5 Å apart. There, at one mean-value k-point, away from Γ, VASP relaxed 43 defect structures with PBEsol, and then, with r²SCAN+rVV10, the best at each charge that the defect held. A relaxation stops, often at its first step in the second functional, once it is predicted to gain under 4 meV more in the first or 8 meV in the second, and that gain is counted. One that runs out of steps may have up to 50 meV left. The size correction (after Kumagai and Oba) uses a static permittivity of 9.4 to 9.6 by axis.", "Each charge's spin was chosen at a k-point that splits degenerate levels, and in PBEsol unless another came close there, so a higher one may be the true one. Only its likeliest places were calculated, so a lower one may have been missed. Only the nearest neighbours are listed, so longer bonds may be left out.", "The remaining notes are on the crystal's structure and ground state.", "Without spin–orbit coupling, a narrow gap in r²SCAN+rVV10 of a compound of Sb, Te, Hg or Tl can be too wide as well as too narrow.", "With spin–orbit coupling a gap in r²SCAN+rVV10 is usually too narrow, so it needn't be nearer the real one than the gap without."], "caution": "Some of these results are doubtful; see the notes after them.", "structure": {"cell": {"a": 4.256, "c": 29.538}, "sites": [["Cd", "2a", 0, 0, 0], ["Cd", "4e", 0, 0, 0.1896], ["Cd", "4e", 0, 0, 0.4056], ["Te", "2c", 0, 0.5, 0.25], ["S", "4f", 0, 0.5, 0.0472], ["S", "4f", 0, 0.5, 0.6418]], "relaxed_in": "r²SCAN+rVV10", "starting_structure": "a calculated one from the Materials Project"}, "values": {"host_band_gap_eV": 1.38, "stable_charges": [2, 0], "transition_levels": [{"charges": "+2/0", "above_valence_band_eV": 0.35, "below_conduction_band_eV": 1.03}], "formation_energy_with_fermi_level_at_valence_band_top_eV": {"+2": 1.14, "+1": 1.67, "0": 1.85}, "formation_energy_with_fermi_level_in_mid_gap_eV": 1.85, "growth_for_these_energies": {"favours_the_defect": "most", "chemical_potentials_from_elements_at_0_K_eV": {"Te": 0.0}, "in_equilibrium_with": ["the phases into which the crystal would decompose, in its place", "elemental Te"]}, "opposite_growth": {"chemical_potentials_from_elements_at_0_K_eV": {"Te": -1.03}, "in_equilibrium_with": ["the phases into which the crystal would decompose, in its place", "elemental Cd", "solid CdTe from the Materials Project"], "adds_to_formation_energy_eV": 1.03}, "capture_of_a_carrier": {"charge_before": 2, "captures": "electron", "zero_phonon_line_eV": 0.85, "relaxation_energy_eV": null, "mean_phonon_energy_meV": null, "huang_rhys_factor": null, "classical_barrier_to_nonradiative_capture_eV": null, "emission_peak_if_radiative_eV": null, "emission_width_at_300_K_eV": null}}, "ground_state": {"method": "r²SCAN+rVV10", "program": "our DFT code", "energy_above_hull_meV_per_atom": 23, "magnetic_order": "none"}, "notes_on_the_results": {"notes": ["Aligned by the mean electrostatic potential, HSE06's valence-band top lies 0.24 eV below r²SCAN+rVV10's, and its conduction-band bottom 0.24 eV above r²SCAN+rVV10's, whose gap is 0.89 eV with the supercell's settings. These values leave out spin–orbit coupling, which narrows the ground state's gap by 0.15 eV. Unless it is said below, a deep level stays put while those edges move, so its depth changes by that edge's shift.", "The level (+2/0) takes more than one electron at once (negative U), and there the charge +1 lies 0.17 eV higher.", "At a charge of 0, it has 4 Cd at 2.75 to 2.81 Å, and one S atom has moved 3.8 Å away from it. At a charge of +2, it has 2 Te at 2.74 to 2.77 Å and 1 Cd at 2.79 Å, and one Cd atom has moved 1.0 Å away from it.", "These energies put the crystal 23 meV per atom above its competing phases of other formulas, which is within the functional's error, so it is taken as level with them, which narrows the chemical potentials' range or fixes them.", "At a charge of +2 the defect can capture an electron from the conduction-band bottom, which frees 0.85 eV. The energy that the atoms then give to phonons is uncertain, since before they move the captured carrier may lie partly in a band, so it isn't given, and nor is what follows from it. Any error in HSE06's gap passes into these energies. This capture is at the level (+2/+1), 0.53 eV above the valence-band top and 0.85 eV below the conduction-band bottom. That isn't among the levels above, since the state at a charge of +1 misses being stable by 0.17 eV where it comes nearest. In that state, with one unpaired electron and 73% of the atoms' spin on three Te, it has 1 Cd at 2.69 Å and 2 Te at 2.86 Å, and 2 Te atoms have moved 0.8 Å away from it.", "At charges of +2, 0 and −2, twelve of the structures began with this Te exchanged with a nearby S. Low-lying results were relaxed at neighbouring charges too. The promising ones were relaxed with r²SCAN+rVV10 too, and were to count only where they lay over 0.05 eV below the best other structure. In VASP's runs with r²SCAN+rVV10, those led to a lower structure than the rest of the search did, by 0.38 eV at 0 and 1.58 eV at −2. At 0 and −2 this Te has taken the place of one S, and lies 0.13 to 0.34 Å from that site. So the defect is there really Te on S's site, with an interstitial S 3.37 to 3.68 Å away. At 0 that S has 1 S at 2.07 Å and 1 Cd at 2.52 Å. No barrier between the forms was calculated, so a higher one may persist, with other levels. Not every stable charge has that form, and a level between two forms holds only in equilibrium, since the atoms have to change places. At +1 a structure with this Te on S's site and one with it as an ordinary interstitial are about equally low, so which of them the defect takes is uncertain. Once this Te has the site of one S, and that atom lies about 4.3 Å away or more, the two are taken as separate defects, and aren't counted here. Those may together cost less.", "Where this defect's charge is −2, an atom has left its site, or a carrier lies some way off, so the defect has no clear centre. The size correction's point charge is then put at whichever of several places, among the defect's parts, makes the correction largest. One point charge describes so extended a defect only roughly, so that energy and its levels are less sure.", "With the Fermi level at the valence-band top, the formation energy is 5.71 eV at a charge of −2. By these runs that charge is never stable, and in a larger cell the defect may not keep it.", "The remaining notes are on the crystal's structure and ground state.", "Learned potentials relaxed some other structures of this formula and put them higher, and DFT didn't calculate them, so one may still be lower."], "on_the_method": {"known_error": "This sort of defect wasn't checked systematically, but donors' levels deeper than 0.1 eV were 0.4 eV from measured ones on average, and anion vacancies' 0.6 eV; formation energies were 0.5 eV off for Schottky and Frenkel pairs, nearly all in halides, and a like calculation of neutral oxygen vacancies was 0.8 eV off."}}, "run_times": {"this_property": ["Our DFT code, r²SCAN single point, 2 runs (10 atoms): 16 s (49 k-points) and 19 s (144 k-points) on 4 vCPUs.", "Our DFT code, r²SCAN single point with band energies, 2 runs (10 atoms, 100 k-points): 25 s (bands at 16 k-points) and 37 s (bands at 75 k-points) on 4 vCPUs (AMD EPYC).", "Our DFT code, HSE06 single point with band energies (10 atoms, 81 k-points, bands at 1 k-point): 1.8 min on 16 vCPUs (Intel Xeon).", "Our DFT code, r²SCAN single point with band energies (10 atoms, 81 k-points, bands at 4 k-points): 7 s on 4 vCPUs (AMD EPYC 9R45).", "Our DFT code, r²SCAN DFPT Γ-point phonons, permittivity and Born charges with their ground state (10 atoms, 100 k-points, 675-point k-mesh for the density and further k-points of its own for the field's response): 9 s on one H100 GPU.", "pydefect, finite-size charge corrections, 37 runs: 2 to 4 s each on 4 vCPUs, summing to 97 s.", "Its runs, timed or not, include those on the perfect crystal, and any on an element, but not those behind its hull of competing phases."]}}